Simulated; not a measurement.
{"formula": "In7AlSb8", "space_group": "F-43m", "property": "Seebeck coefficient against doping and temperature", "of": {"carriers": "electrons"}, "method": {"name": "Boltzmann equation at a constant relaxation time, on r²SCAN's bands with spin–orbit coupling and without rVV10", "program": "The DFT code and BoltzTraP2 26.3.1", "known_error": "In our tests on six undoped semimetals at 300 K, it had the wrong sign in four, and missed the measured coefficients by 9 to 177 μV/K. In later tests with the DFT code on ScAs and WSi₂, whose bands overlap by over 1 eV, it had the right signs, and missed their small coefficients by up to 7 μV/K. In our tests on 18 doped crystals with gaps under 1 eV in r²SCAN, it missed 76 measured coefficients by 24 μV/K in the median, and nine in ten by under 100."}, "notes": ["BoltzTraP2 interpolated the bands from 47 k-points that symmetry leaves distinct, and misses further points near the edges by about 2 meV.", "The undoped values hang on the gap, and the coefficient above all on the assumption that electrons and holes have the same relaxation time. At 300 K they hold only for a perfect crystal, since a real one's defects can outnumber so few carriers.", "Each mass is that of one parabolic band with as many electrons and the same conductivity or Seebeck coefficient. Those are of the electrons alone, and count the undoped crystal's own among them.", "While one sign of carrier conducts, the coefficient depends on how the relaxation time changes with energy, and not on its length. The second set of values has scattering in proportion to the density of states, which in doped crystals missed measurements by more, nearly always falling short, and sometimes had the wrong sign.", "Doping only moves the Fermi level in the static crystal's bands, which is crude at 10²¹ per cm³. Phonon drag and polarons are left out, and whether the crystal can be so doped or so heated isn't calculated.", "The remaining notes are on the crystal's structure and ground state.", "The ground state's two gaps alone don't show whether spin–orbit coupling has inverted the bands.", "With spin–orbit coupling a gap in r²SCAN+rVV10 is usually too narrow, unless the bands are inverted, so it needn't be nearer the real one than the gap without."], "caution": "Some of these results are doubtful; see the notes after them.", "values": {"net_doping_per_cm3": [1e+18, 1e+19, 1e+20, 1e+21], "seebeck_coefficient_microvolt_per_K": {"300 K": [-71, -32, null, null], "600 K": [-119, -86, null, null], "900 K": [-113, -156, null, null]}, "seebeck_coefficient_with_scattering_by_density_of_states_microvolt_per_K": {"300 K": [-5, 14, null, null], "600 K": [-38, 22, null, null], "900 K": [-43, 9, null, null]}, "conductivity_over_relaxation_time_1e18_per_ohm_m_s": {"300 K": [0.74, 3.2, null, null], "600 K": [0.74, 3.0, null, null], "900 K": [1.2, 2.6, null, null]}, "undoped_seebeck_coefficient_microvolt_per_K": {"300 K": -174, "600 K": -103, "900 K": -92}, "undoped_seebeck_coefficient_with_scattering_by_density_of_states_microvolt_per_K": {"300 K": -167, "600 K": -76, "900 K": -53}, "undoped_conductivity_over_relaxation_time_1e18_per_ohm_m_s": {"300 K": 0.072, "600 K": 0.46, "900 K": 1.1}, "undoped_carriers_of_each_sign_per_cm3": {"300 K": 5.6e+16, "600 K": 6.2e+17, "900 K": 2.4e+18}, "fermi_level_above_the_conduction_band_bottom_eV": {"300 K": [0.14, 0.37, null, null], "600 K": [0.12, 0.33, null, null], "900 K": [0.14, 0.28, null, null]}, "conductivity_mass_in_electron_masses": {"300 K": [0.038, 0.087, null, null], "600 K": [0.048, 0.095, null, null], "900 K": [0.076, 0.11, null, null]}, "seebeck_mass_in_electron_masses": {"300 K": [0.025, 0.05, null, null], "600 K": [0.031, 0.07, null, null], "900 K": [0.058, 0.11, null, null]}, "highest_power_factor_over_relaxation_time_1e10_W_per_m_K2_s": {"300 K": 1.4, "600 K": 12, "900 K": 30}, "doping_at_that_power_factor_per_cm3": {"300 K": 3e+19, "600 K": 5e+19, "900 K": 7e+19}, "seebeck_coefficient_at_that_power_factor_microvolt_per_K": {"300 K": -50, "600 K": -123, "900 K": -169}, "with_a_coefficient_of_at_least_100_microvolt_per_K": {"highest_power_factor_over_relaxation_time_1e10_W_per_m_K2_s": {"300 K": 0.43}, "doping_at_that_power_factor_per_cm3": {"300 K": 2e+17}, "seebeck_coefficient_at_that_power_factor_microvolt_per_K": {"300 K": -129}}, "gap_of_these_bands_eV": 0.13}, "structure": {"cell": {"a": 12.947}, "sites": [["In", "4a", 0, 0, 0], ["In", "24g", 0.0008, 0.25, 0.25], ["Al", "4b", 0.5, 0.5, 0.5], ["Sb", "16e", 0.3792, 0.3792, 0.3792], ["Sb", "16e", 0.875, 0.875, 0.875]], "relaxed_in": "r²SCAN+rVV10", "starting_structure": "an ordered model of a disordered alloy, made by putting other elements into a structure from the Materials Project or the Crystallography Open Database and relaxing it with the learned potential PET-OMat"}, "ground_state": {"method": "r²SCAN+rVV10", "program": "dft", "energy_above_hull_meV_per_atom": 5, "magnetic_order": "none"}, "notes_on_the_results": {"notes": ["The undoped crystal's own electrons and holes change the coefficient by 10 μV/K or more up to 10¹⁸ per cm³ at 600 K and up to 10¹⁸ at 900 K, and the second set's often at heavier doping and lower temperature too. Those values hang on the gap, and on giving electrons and holes the same relaxation time. r²SCAN usually makes a gap too narrow. HSE06 gives these bands a gap of 0.38 eV.", "The bands have a gap of 0.13 eV, against a gap of 0.35 eV without spin–orbit coupling. A narrow gap or an overlap can change much with the method, and these results with it.", "Within 0.3 eV of their bottom, the conduction bands have minima at Γ (one valley).", "A null Seebeck coefficient at one doping is where the Fermi level would lie over 0.5 eV beyond the gap, which wasn't calculated.", "The highest power factor is sought among the dopings of 10¹⁷ to 10²¹ per cm³ that give the coefficient the carriers' own sign, and leave the Fermi level within 0.5 eV of the gap. At 300, 600 and 900 K it is still rising at one of those limits. At 300 K its coefficient is under 100 μV/K in size, so the carriers' own conduction of heat would leave a poor thermoelectric.", "The remaining notes are on the crystal's structure and ground state.", "In r²SCAN+rVV10, a gap as narrow as this crystal's is often half the real one, or less."]}, "run_times": {"this_property": ["r²SCAN single point, 2 runs (16 atoms): 10 s (16 k-points) and 12 s (4×4×4 k-mesh) on 4 vCPUs (AMD EPYC).", "r²SCAN single point with band energies, 3 runs (16 atoms, 4×4×4 k-mesh): from 10 s (bands at 2 k-points) to 21 s (bands at 20 k-points) on 4 vCPUs (AMD EPYC), summing to 42 s.", "r²SCAN+SOC single point with band energies, 4 runs (16 atoms, 4×4×4 k-mesh): from 16 s (bands at 2 k-points) to 52 s (bands at 33 k-points) on 16 vCPUs (AMD EPYC), summing to 2.2 min.", "BoltzTraP2, band interpolation and Boltzmann transport (16 atoms, 28 bands, 47 irreducible k-points): 6 s on 4 vCPUs (AMD EPYC).", "BoltzTraP2, band interpolation and search for valleys (16 atoms, 28 bands, 47 irreducible k-points): 3 s on 4 vCPUs (AMD EPYC).", "Together these used 41 vCPU-minutes."]}}